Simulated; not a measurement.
{"film": "Ir", "face": "Ir(111)", "precursor": "Ir(MeCp)(chd)", "co_reactants": ["O2"], "abbreviations": {"MeCpH": "1-methylcyclopentadiene, C6H8", "MeCp": "methylcyclopentadienyl, C6H7", "chd": "1,3-cyclohexadiene, C6H8", "C6H6": "benzene, C6H6"}, "about": "A calculated cycle of thermal atomic layer deposition (ALD), in growth on one face of the film itself, so it says nothing of nucleation on another material. Its values are calculated, and use a measurement only where they say so. The precursor and the process may never have been tried, and volatility wasn't calculated. * marks an adsorbed species, (g) a gas and (s) a solid. Formulas show which atoms are joined, and no multiple bonds.", "caveat": "In rev-vdW-DF2's tests of this slab with Cl, CO and an adatom, a finer k-mesh than the energies' moved an energy of adsorption by up to 0.02 eV (1.0%), a wider cell (where the site was the same) by 0.05 eV (2.3%), and more held layers by 0.06 eV (2.9%), where the percentages are of those energies' mean size.", "series": ["Thermal ALD on Ir(111) with O2, in which the metal's precursor changes", "Thermal ALD on Ir(111) from Ir(MeCp)(chd), in which the co-reactant changes", "Thermal ALD from Ir(MeCp)(chd) and O2, in which the film or its face changes"], "conditions": "Ir(MeCp)(chd) at 10 Pa for 2 s, then O2 at 100 Pa for 10 s, each followed by 5 s in vacuum.", "method": {"slab": "The slab was cut from the crystal at rev-vdW-DF2's lattice (a = 3.859 Å), and is 11.1 Å thick, with its lowest 67% of atoms held.", "dft": "Plane-wave PAW DFT in our DFT code. Each adsorbed fragment and each step was calculated alone on a slab about 11 to 14 Å wide. Learned potentials proposed poses and paths, and rev-vdW-DF2 gave the structures and the adsorbates' harmonic vibrations. r²SCAN+rVV10, optB88-vdW and RPBE are single points on those. optB88-vdW is close kin to rev-vdW-DF2, so their agreement shows little. RPBE has no dispersion, and can leave a molecule unbound on those structures, which acts as a false barrier to its landing, so its kinetics means little for bulky precursors.", "network": "The steps were listed by rule: the loss of each ligand, the scissions of small fragments, chosen transfers of H and of ligands, and the ways to volatile products. A step outside that list may be faster. A metal complex or silane that any of our cycles doses is taken only in the pose in which it lands, even where a step makes it on the face. Some have a form that is lower by 0.2 to about 2 eV, so such a step can be far too slow. A larger ligand breaks down only by the one or two routes that a rough search with the learned potential PET-MAD found easiest, and takes H in one order. That choice matters: for one Ru precursor, adding other cycles' carbon fragments cut the growth 7 to 600 times, and the precursor's own deposition thousands of times.", "rates": "Harmonic transition-state theory, on the adsorbates' own modes less a saddle's lowest, with those under 50 cm⁻¹ raised to that, and ideal gases with their full entropy. There's no tunnelling, and equivalent paths count once. Diffusion and a molecule's landing in its adsorbed state are assumed to have no barrier. An atom joins or leaves a solid, with no barrier, as a bare adatom. On a flat face a lone one usually lies well above the solid, so the last ligand may leave more easily at a real step or island. A metal atom can also do so with one of the face's O, as at a kink, and in a further run with one halogen. Either can give etching, which may or may not be real. Where DFT's layers of a compound film's own elements, or of Al or Zn, gather into islands, atoms also pass straight between those and the solids, which can speed etching as well as growth, though a step's values are a lone adatom's. Other atoms first have to leave theirs.", "simulation": "Our own mean-field rate equations, with 15 sites a nm² and nothing fitted to measurements, ran from the clean face for up to 100 cycles. Residues can go on building up for thousands, so even a growth that isn't marked as still changing may later fall, or stop. By-products never return, one with a metal, Si or B but no C or H leaves no faster than its vapour pressure in that functional allows (where it isn't also a reactant, and the calculated solids and 100 Pa of O2 can make it up; RPBE's is often many powers of ten above the others', and can give false etching), and the face keeps its structure. In a cycle, residues stay on top and block the face, and a solid that their chemical potentials favour is only noted. The precursor was also run by itself, on the steps that all its cycles on this face share, and once more with its metal's carbides, nitrides, oxides and phosphides free to grow and one atomic layer of the film within reach. Any carbon of its own can also become graphite, with no barrier, in a third such run, and in no other. In those three its own O, and its N except on a nitride, are crowded as its other fragments are. No other solid has a surface of its own, so the model can miss the growth of an oxide that ends a real window. The cycles ended sooner only where they repeated exactly, or were very slow to integrate. Any others are marked as still changing if their deposit varied by over 5% plus 0.005 atoms a nm² in the last 30, unless they swing. A swing's mean can depend on the time steps. Bare foreign adatoms that are under 1e-20 a site name no solid, unless the face also holds islands of them, or bare carbon chains.", "crowding": "A fragment's binding weakens as in DFT's layers of it, or of one with the same two or more atoms other than H, and steeply beyond the densest, which a small cell can make too sharp for a large ligand. Any other, and NH3, is raised by the layer's spreading pressure times its van der Waals footprint, and if it's volatile by at most its binding. Any attraction in DFT's layers is left out, unless single atoms gather into islands. A gas with a calculated vapour pressure counts as volatile above 1e-4 Pa, a sharp switch that can itself start or stop the growth. Only this cycle's own layers lend their curves, so another cycle on this face may crowd the same fragment differently. A molecule that may lie on top of the layer takes almost no room, so one that evaporates slowly can pile up past a layer. A metal complex's saddle is raised as its reactants are, and any other by the mean of its two sides. There are no hydrogen bonds between unlike species, so NH3 and H2O are hindered too much. In 5678 of our rev-vdW-DF2 calculations of a fragment or a saddle in a layer of another, made after this rule was chosen, the mean rise was 0.52 eV, and 0.80 eV by this rule, whose mean error was 0.50 eV (77% of the rises' mean size). 40% of those layers were of O, CO, Cl or F, and 75% on pure metals. A full layer can jam, since a step's products need their whole size in it, which can give a false lack of growth. Growth can be very sensitive to those sizes: making one residue 7% smaller cut one cycle's a hundredfold, and giving fragments that differ only in H their own sizes, in place of one, moved some onsets by over 200 K, in several functionals alike. The model also assumes that H crowds only H, that bare metal atoms crowd only each other, that a co-reactant's own O, N, halogen, Si, B, Al or Zn species crowd only each other (but for O beside a halide or oxide precursor), and that all the rest crowd each other. In DFT's layers those groups do crowd each other. The assumption stands in for a real layer's defects and for reactions on top of it, so the groups' amounts can add up to more than a real face holds. One further run has a single group. Where a layer was calculated in two cells, and its lone fragment binds more strongly in the wider one than in the narrower, that gain counts as part of the crowding here, also for the fragments that take its curve, and so isn't in the printed steps."}, "checks_against_measurements": ["This model missed our pass mark against published processes (70% of each outcome right, and temperatures within 50 K, better than guessing their median and 75% in order). So did an earlier version, whose cases guided its changes. It ran at its own doses, on flat faces, and is fitted to no case, but wasn't built blind to any. Growth counted, self-limited or not, at any temperature that the paper tried, unless one foreign solid stayed favoured. The figures are rev-vdW-DF2's. Its new cases are too few for a pass. Of 6 processes that grew the metal, it grew it in 3, but all of those are just old cases with one more dose. In 6 that grew an oxide or a nitride, it grew no metal, but nothing else either. For 7 precursors, its temperatures of decomposition were a mean 219 K from the published ones (42% of the absolute temperature; +162 K with its sign), or 120 K (23%; +40 K) if their carbon can become graphite, against 85 K for guessing their median. Many of the published ones are only upper bounds, and one is disputed. On the old cases, which are no test of the changes, it grew the metal in 19 of the 24 that did (RPBE in 4, and rev-vdW-DF2 in 2 if every adsorbate crowds every other), and wrongly in 3 of the 11 that didn't. It was off by 78 K (16%; +58 K) in 18 lowest reported temperatures of growth, against 47 K for guessing, and by 267 K (50%; +255 K) in 8 of decomposition, or 126 K (24%; +37 K) with graphite, against 86 K. Temperatures outside 50 to 650 °C count as those ends, and without graphite 9 of the 15 precursors didn't decompose below 650 °C. Most of the processes that grew the metal burn the ligands of Ru, Rh or Ir, and none confirms the model's growth from a chloride, or of a silicide or an aluminide.", "Against the tabulated enthalpies of 26 whole reactions of 12 precursors (halides, carbonyls and RuO₄), for each molecule of precursor, the mean absolute error was 1.57 eV (47% of the mean size) in rev-vdW-DF2, 1.59 (47%) in r²SCAN+rVV10, 1.94 (57%) in optB88-vdW and 1.76 (52%) in RPBE. Every one was too far uphill in every method, so the methods' spread doesn't show this error. VASP repeated three of them in all but RPBE, and was a further 0.05 to 0.36 eV uphill (2% to 13% of the error). In rev-vdW-DF2, 93 differences between them of over 0.3 eV (5.1 on average) were 15% off, and 95% had the right sign. So rev-vdW-DF2 missed our pass mark (0.5 eV and 15%). For 3 that burn two precursors' ligands, the mean absolute error was 5.53 eV (8.9% of the mean size) in rev-vdW-DF2, 4.46 (7.1%) in r²SCAN+rVV10, 5.67 (9.1%) in optB88-vdW and 4.88 (7.8%) in RPBE. So rev-vdW-DF2 missed our pass mark (the same).", "Against 15 barriers of small molecules on Ru, Rh, Ir and NiAl, derived from measurements (three are those of functionals that match molecular beams, one of them RPBE), the mean absolute error was 0.41 eV (46% of the mean size) in rev-vdW-DF2, 0.50 (55%) in r²SCAN+rVV10, 0.35 (39%) in optB88-vdW and 0.16 (18%) in RPBE. On average rev-vdW-DF2 put the 7 from the gas 0.56 eV (77%) too low, the 5 splittings on the surface 0.29 eV (31%) too low and the 3 recombinations 0.28 eV (22%) too high. In rev-vdW-DF2, 29 differences between them of over 0.2 eV (0.87 on average) were 58% off, and 86% had the right sign. So rev-vdW-DF2 missed our pass mark (0.2 eV and 25%, with differences under 50% off and 85% right in sign). RPBE met it. Trends between faces are barely tested. No measured case had a halogen, a precursor or a large ligand, or was on Mo or a silicide.", "Against 9 binding energies of H, O and small molecules on Ru, Rh and Ir, derived from measurements, the mean absolute error was 0.33 eV (29% of the mean size) in rev-vdW-DF2, 0.49 (43%) in r²SCAN+rVV10, 0.33 (29%) in optB88-vdW and 0.29 (25%) in RPBE. In rev-vdW-DF2, all of them were too strong. RPBE's error is mostly that of NH₃ and two alkanes, which it binds too weakly or not at all. In rev-vdW-DF2, 7 differences between them of over 0.2 eV (0.61 on average) were 25% off, and 100% had the right sign. So rev-vdW-DF2 missed our pass mark (0.2 eV and 25%, with differences under 50% off and 85% right in sign). Trends between faces are barely tested. No measured case had a halogen, a precursor or a large ligand, or was on Mo or a compound."], "this_network": {"fragments": 108, "steps": {"with a saddle": 183, "with no saddle on their lowest proposed path": 1, "with an estimated top": 7, "left out for want of a value": 1}, "layers": 12, "left_out": ["CH3CH* + O* → CH3C* + OH*"]}, "how_steps_are_given": "Each functional's list is the reaction energy and the barrier (electronic, in eV), and log10 of the rate constant per second at 200, 300 and 400 °C. All are for the bare face, and count from reactants that lie apart, so crowding changes them. A rate is the constant times each reactant's coverage, and a landing's is for one site at its dose's pressure. The bonds and the prefactor are rev-vdW-DF2's, and the prefactor goes with the electronic barrier at 300 °C. The lists of fastest steps rank only scissions, chosen transfers and desorption, and not additions or most other reverse steps, which may be faster.", "cycle": {"simulation": "rev-vdW-DF2's at 300 °C", "outcome": "self-limited growth", "its last cycle's balance for each Ir atom, to two figures, without traces but with side reactions, which an endless supply of gas can make huge": "Ir(MeCp)(chd)(g) + 14 O2(g) → Ir(s) + 0.22 C6H6(g) + 11 CO2(g) + 1.1 H2(g) + 5.8 H2O(g)", "route": "One closed route along that cycle's net flows, for one unit of Ir. Others run beside it, so its net reaction needn't be the balance.", "net": {"reaction": "Ir(MeCp)(chd)(g) + 63/4 O2(g) → Ir(s) + 12 CO2(g) + 15/2 H2O(g)", "electronic energy, and free energy at 200, 300 and 400 °C with each gas at 1 bar, in eV": {"rev-vdW-DF2": [-66.17, -67.4, -67.74, -68.09], "r²SCAN+rVV10": [-65.55, -66.78, -67.12, -67.47], "optB88-vdW": [-66.25, -67.48, -67.82, -68.17], "RPBE": [-65.16, -66.39, -66.73, -67.08]}, "agreement": "The functionals agree on the sign at 300 °C, where they differ by up to 1.09 eV, or 2% of its mean size.", "by_other_methods": {"about": "Enthalpy at 298 K, partly from measurement. The gases and the solid's free atoms are in each method, in Gaussians, with rev-vdW-DF2's vibrations. The atoms condense by their elements' measured enthalpies of sublimation (CRC Handbook, 2000), and a compound forms from its elements in rev-vdW-DF2. It has no spin–orbit coupling, whose lowering of a heavy atom would put deposition further downhill. No rate or simulation uses it. Against the tabulated enthalpies of 12 reductions of gaseous halides and oxides by H₂, the mean absolute error was 0.46 eV (20% of the mean size) in ωB97M-V, 0.55 (23%) in ωB97M(2) and 0.35 (15%) in CCSD(T). So ωB97M-V missed our pass mark (0.5 eV and 15%). On the 26 reactions by which the slabs' methods were checked, the mean absolute error was 0.72 eV (21% of the mean size) in ωB97M-V, 0.85 (25%) in ωB97M(2) and 0.32 (9.4%) in CCSD(T). On the 3 that burn ligands, the mean absolute error was 1.68 eV (2.7% of the mean size) in ωB97M-V, 1.68 (2.7%) in ωB97M(2) and 0.32 (2.1%) in CCSD(T) (on the 1 that gave a value). No scored case had Rh or Ir.", "enthalpy_at_25_°C_eV": {"CCSD(T)": -69.5, "ωB97M-V": -68.44, "ωB97M(2)": -67.99}}}, "doses": [{"dose": "Ir(MeCp)(chd)", "sum": "Ir(MeCp)(chd)(g) + 25/6 O* → Ir(s) + 2 CCHCHCHC* + 2/3 CCHC* + 25/6 H2O(g)", "steps": [{"step": "Ir(MeCp)(chd)(g) → Ir(MeCp)(chd)*", "rev-vdW-DF2": [-1.18, 0.0, 3.6, 3.6, 3.6], "r²SCAN+rVV10": [-1.57, 0.0, 3.6, 3.6, 3.6], "optB88-vdW": [-1.26, 0.0, 3.6, 3.6, 3.6], "RPBE": [0.53, 0.53, -7.6, -6.5, -5.7]}, {"step": "Ir(MeCp)(chd)* → Ir(chd)* + (MeCp)*", "note": "Its top isn't a converged saddle, but is held where a learned potential's was.", "rev-vdW-DF2": [-2.94, 0.32, 9.7, 10.1, 10.4], "r²SCAN+rVV10": [-3.18, 0.25, 10.5, 10.8, 11.0], "optB88-vdW": [-2.81, 0.43, 8.5, 9.1, 9.6], "RPBE": [-2.25, 1.01, 2.3, 4.0, 5.2], "log10_prefactor": 12.9}, {"step": "Ir(chd)* → Ir(cyclo[CH2CHCHCHCHCH])* + H*", "rev-vdW-DF2": [-0.08, 0.57, 8.1, 8.8, 9.4], "r²SCAN+rVV10": [-0.14, 0.59, 7.8, 8.7, 9.2], "optB88-vdW": [-0.04, 0.58, 8.0, 8.8, 9.3], "RPBE": [0.04, 0.87, 4.9, 6.2, 7.2], "bonds_at_the_saddle": "C–H 1.53 Å", "log10_prefactor": 13.9}, {"step": "Ir(cyclo[CH2CHCHCHCHCH])* → Ir* + cyclo[CH2CHCHCHCHCH]*", "rev-vdW-DF2": [0.1, 0.68, 4.5, 5.6, 6.4], "r²SCAN+rVV10": [0.0, 0.62, 5.2, 6.2, 6.9], "optB88-vdW": [0.19, 0.78, 3.5, 4.8, 5.7], "RPBE": [0.91, 1.55, -4.7, -2.0, -0.1], "bonds_at_the_saddle": "Ir–C 2.31 Å", "log10_prefactor": 11.6}, {"step": "cyclo[CH2CHCHCHCHCH]* → C6H6* + H*", "rev-vdW-DF2": [-0.47, 0.44, 9.3, 9.9, 10.4], "r²SCAN+rVV10": [-0.54, 0.41, 9.6, 10.2, 10.6], "optB88-vdW": [-0.41, 0.54, 8.2, 9.0, 9.6], "RPBE": [-0.35, 0.55, 8.1, 9.0, 9.6], "bonds_at_the_saddle": "C–H 1.50 Å", "log10_prefactor": 13.8}, {"step": "(MeCp)* → cyclo[C(CH2)CHCHCHCH]* + H*", "rev-vdW-DF2": [-0.49, 0.51, 9.1, 9.9, 10.4], "r²SCAN+rVV10": [-0.62, 0.43, 9.9, 10.5, 11.0], "optB88-vdW": [-0.43, 0.61, 8.0, 9.0, 9.6], "RPBE": [-0.32, 0.66, 7.5, 8.5, 9.3], "bonds_at_the_saddle": "C–H 1.38 Å", "log10_prefactor": 14.3}, {"step": "cyclo[C(CH2)CHCHCHCH]* → cyclo[C(CH)CHCHCHCH]* + H*", "rev-vdW-DF2": [0.59, 1.1, 2.6, 4.4, 5.7], "r²SCAN+rVV10": [0.54, 1.11, 2.6, 4.4, 5.7], "optB88-vdW": [0.68, 1.21, 1.4, 3.4, 4.9], "RPBE": [0.67, 1.19, 1.7, 3.7, 5.1], "bonds_at_the_saddle": "C–H 1.51 Å", "log10_prefactor": 14.1}, {"step": "C6H6* → cyclo[CCHCHCHCHCH]* + H*", "rev-vdW-DF2": [0.56, 1.2, 2.2, 4.2, 5.7], "r²SCAN+rVV10": [0.47, 1.16, 2.6, 4.5, 5.9], "optB88-vdW": [0.62, 1.29, 1.2, 3.4, 4.9], "RPBE": [0.6, 1.26, 1.6, 3.7, 5.2], "bonds_at_the_saddle": "C–H 1.58 Å", "log10_prefactor": 14.7}, {"step": "cyclo[C(CH)CHCHCHCH]* → cyclo[C(C)CHCHCHCH]* + H*", "rev-vdW-DF2": [0.02, 0.63, 7.7, 8.7, 9.4], "r²SCAN+rVV10": [-0.04, 0.61, 8.0, 8.9, 9.6], "optB88-vdW": [0.08, 0.71, 6.9, 8.0, 8.8], "RPBE": [0.07, 0.69, 7.1, 8.2, 9.0], "bonds_at_the_saddle": "C–H 1.49 Å", "log10_prefactor": 14.3}, {"step": "cyclo[CCHCHCHCHCH]* → cyclo[CCCHCHCHCH]* + H*", "rev-vdW-DF2": [0.26, 1.01, 3.8, 5.6, 6.9], "r²SCAN+rVV10": [0.37, 1.17, 2.1, 4.2, 5.7], "optB88-vdW": [0.09, 0.84, 5.6, 7.1, 8.1], "RPBE": [-0.25, 0.51, 9.1, 10.0, 10.7], "bonds_at_the_saddle": "C–H 1.23 Å", "log10_prefactor": 14.5}, {"step": "cyclo[CCCHCHCHCH]* → CCHCHCHCHC*", "rev-vdW-DF2": [-0.6, 1.0, 3.3, 5.1, 6.3], "r²SCAN+rVV10": [-0.85, 1.04, 2.9, 4.7, 6.0], "optB88-vdW": [-0.36, 1.08, 2.5, 4.4, 5.7], "RPBE": [-0.09, 1.03, 3.0, 4.8, 6.1], "bonds_at_the_saddle": "C–C 1.85 Å", "log10_prefactor": 13.9}, {"step": "cyclo[C(C)CHCHCHCH]* → cyclo[C(C)CCHCHCH]* + H*", "rev-vdW-DF2": [0.34, 0.98, 4.6, 6.3, 7.4], "r²SCAN+rVV10": [0.34, 1.02, 4.2, 5.9, 7.1], "optB88-vdW": [0.28, 0.96, 4.9, 6.5, 7.6], "RPBE": [0.17, 0.84, 6.1, 7.5, 8.5], "bonds_at_the_saddle": "C–H 1.47 Å", "log10_prefactor": 14.9}, {"step": "cyclo[C(C)CCHCHCH]* → CCHCHCHCC*", "rev-vdW-DF2": [-0.29, 0.95, 4.1, 5.8, 7.0], "r²SCAN+rVV10": [-0.3, 1.03, 3.2, 5.1, 6.4], "optB88-vdW": [-0.37, 0.93, 4.3, 6.0, 7.2], "RPBE": [-0.51, 0.8, 5.7, 7.1, 8.2], "bonds_at_the_saddle": "C–C 1.96 Å", "log10_prefactor": 14.2}, {"step": "CCHCHCHCHC* → CCHCHCHCC* + H*", "rev-vdW-DF2": [0.47, 1.58, -1.3, 1.4, 3.4], "r²SCAN+rVV10": [0.55, 1.74, -3.0, 0.0, 2.2], "optB88-vdW": [0.34, 1.5, -0.5, 2.1, 4.0], "RPBE": [0.12, 1.29, 1.7, 4.0, 5.5], "bonds_at_the_saddle": "C–H 1.41 Å", "log10_prefactor": 15.3}, {"step": "CCHCHCHCC* → CCHCHCHC* + C*", "times": "2", "rev-vdW-DF2": [-0.56, 0.9, 4.0, 5.6, 6.7], "r²SCAN+rVV10": [-0.75, 0.92, 3.8, 5.4, 6.6], "optB88-vdW": [-0.4, 1.0, 3.0, 4.8, 6.0], "RPBE": [-0.23, 1.04, 2.5, 4.4, 5.7], "bonds_at_the_saddle": "C–C 1.92 Å", "log10_prefactor": 13.5}, {"step": "C* + H* → CH*", "times": "2/3", "rev-vdW-DF2": [-0.47, 0.63, 6.5, 7.6, 8.4], "r²SCAN+rVV10": [-0.37, 0.68, 6.0, 7.2, 8.1], "optB88-vdW": [-0.5, 0.66, 6.2, 7.3, 8.2], "RPBE": [-0.54, 0.62, 6.6, 7.7, 8.5], "bonds_at_the_saddle": "C–H 1.53 Å", "log10_prefactor": 13.2}, {"step": "CH* + C* → CHC*", "times": "2/3", "rev-vdW-DF2": [0.72, 1.44, -2.3, 0.4, 2.3], "r²SCAN+rVV10": [0.79, 1.53, -3.2, -0.4, 1.6], "optB88-vdW": [0.68, 1.41, -2.0, 0.6, 2.5], "RPBE": [0.65, 1.41, -2.0, 0.7, 2.5], "bonds_at_the_saddle": "C–C 2.29 Å", "log10_prefactor": 13.0}, {"step": "CHC* + C* → CCHC*", "times": "2/3", "rev-vdW-DF2": [-0.1, 1.11, 1.5, 3.5, 5.0], "r²SCAN+rVV10": [0.05, 1.27, -0.2, 2.1, 3.7], "optB88-vdW": [-0.11, 1.09, 1.7, 3.7, 5.1], "RPBE": [-0.14, 1.11, 1.4, 3.4, 4.9], "bonds_at_the_saddle": "C–C 2.21 Å", "log10_prefactor": 13.2}, {"step": "Ir* → Ir(s)", "reaction_energy_eV": {"rev-vdW-DF2": -1.83, "r²SCAN+rVV10": -1.93, "optB88-vdW": -1.73, "RPBE": -1.72}}, {"step": "H* + O* → OH*", "times": "25/3", "rev-vdW-DF2": [0.26, 1.18, 1.0, 3.1, 4.6], "r²SCAN+rVV10": [0.29, 1.33, -0.6, 1.8, 3.5], "optB88-vdW": [0.25, 1.21, 0.7, 2.9, 4.4], "RPBE": [0.2, 1.17, 1.1, 3.2, 4.7], "bonds_at_the_saddle": "O–H 1.43 Å", "log10_prefactor": 13.5}, {"step": "2 OH* → H2O* + O*", "times": "25/6", "rev-vdW-DF2": [-0.49, 0.0, 13.0, 13.1, 13.1], "r²SCAN+rVV10": [-0.47, 0.0, 13.0, 13.1, 13.1], "optB88-vdW": [-0.48, 0.0, 13.0, 13.1, 13.1], "RPBE": [-0.58, 0.0, 13.0, 13.1, 13.1], "bonds_at_the_saddle": "O–H 1.23 Å, H–O 1.20 Å", "log10_prefactor": 13.1}, {"step": "H2O* → H2O(g)", "times": "25/6", "rev-vdW-DF2": [0.53, 0.53, 10.0, 10.8, 11.3], "r²SCAN+rVV10": [0.7, 0.7, 8.2, 9.3, 10.1], "optB88-vdW": [0.52, 0.52, 10.1, 10.9, 11.4], "RPBE": [0.08, 0.08, 13.0, 13.1, 13.1], "log10_prefactor": 15.5}]}, {"dose": "O2", "sum": "2 CCHCHCHC* + 2/3 CCHC* + 63/4 O2(g) → 12 CO2(g) + 10/3 H2O(g) + 25/6 O*", "steps": [{"step": "CCHC* → CHC* + C*", "times": "2/3", "rev-vdW-DF2": [0.1, 1.2, 1.4, 3.6, 5.1], "r²SCAN+rVV10": [-0.05, 1.22, 1.3, 3.5, 5.0], "optB88-vdW": [0.11, 1.19, 1.5, 3.7, 5.2], "RPBE": [0.14, 1.25, 0.9, 3.2, 4.8], "bonds_at_the_saddle": "C–C 2.21 Å", "log10_prefactor": 14.2}, {"step": "O2(g) → O2*", "times": "63/4", "rev-vdW-DF2": [-1.59, 0.0, 5.2, 5.1, 5.1], "r²SCAN+rVV10": [-1.55, 0.0, 5.2, 5.1, 5.1], "optB88-vdW": [-1.61, 0.0, 5.2, 5.1, 5.1], "RPBE": [-0.87, 0.0, 5.2, 5.1, 5.1]}, {"step": "O2* → 2 O*", "times": "63/4", "rev-vdW-DF2": [-2.37, 0.13, 11.9, 12.1, 12.3], "r²SCAN+rVV10": [-2.57, 0.22, 10.9, 11.3, 11.6], "optB88-vdW": [-2.37, 0.1, 12.2, 12.4, 12.5], "RPBE": [-2.16, 0.13, 11.8, 12.1, 12.2], "bonds_at_the_saddle": "O–O 1.68 Å", "log10_prefactor": 13.2}, {"step": "CCHCHCHC* + O* → CCHCH(O)CHC*", "times": "2", "rev-vdW-DF2": [0.71, 1.25, -1.2, 1.1, 2.8], "r²SCAN+rVV10": [0.72, 1.4, -2.8, -0.2, 1.6], "optB88-vdW": [0.77, 1.26, -1.2, 1.1, 2.7], "RPBE": [0.76, 1.26, -1.3, 1.0, 2.7], "bonds_at_the_saddle": "C–O 2.01 Å", "log10_prefactor": 12.1}, {"step": "CCHCH(O)CHC* → CCHCHO* + CHC*", "times": "2", "rev-vdW-DF2": [0.11, 0.87, 5.2, 6.7, 7.8], "r²SCAN+rVV10": [0.01, 0.9, 4.9, 6.5, 7.6], "optB88-vdW": [0.09, 0.84, 5.5, 7.0, 8.0], "RPBE": [-0.01, 0.87, 5.2, 6.8, 7.9], "bonds_at_the_saddle": "C–C 2.26 Å", "log10_prefactor": 14.4}, {"step": "CCHCHO* → CCHCO* + H*", "times": "2", "rev-vdW-DF2": [-0.08, 0.65, 7.9, 8.9, 9.6], "r²SCAN+rVV10": [-0.07, 0.68, 7.5, 8.5, 9.3], "optB88-vdW": [-0.04, 0.71, 7.1, 8.3, 9.1], "RPBE": [-0.16, 0.56, 8.8, 9.6, 10.2], "bonds_at_the_saddle": "C–H 1.46 Å", "log10_prefactor": 14.5}, {"step": "CCHCO* → CHC* + CO*", "times": "2", "rev-vdW-DF2": [-0.43, 0.69, 6.9, 8.1, 8.9], "r²SCAN+rVV10": [-0.61, 0.68, 7.0, 8.2, 9.0], "optB88-vdW": [-0.43, 0.67, 7.1, 8.3, 9.1], "RPBE": [-0.52, 0.69, 6.9, 8.2, 9.0], "bonds_at_the_saddle": "C–C 2.06 Å", "log10_prefactor": 14.2}, {"step": "CHC* + O* → CHCO*", "times": "14/3", "rev-vdW-DF2": [-0.66, 1.32, -1.1, 1.3, 3.0], "r²SCAN+rVV10": [-0.48, 1.48, -2.9, -0.1, 1.8], "optB88-vdW": [-0.74, 1.29, -0.9, 1.5, 3.2], "RPBE": [-0.95, 1.3, -1.0, 1.5, 3.1], "bonds_at_the_saddle": "C–O 2.00 Å", "log10_prefactor": 12.9}, {"step": "CHCO* → CO* + CH*", "times": "14/3", "rev-vdW-DF2": [-1.31, 0.41, 9.4, 10.1, 10.6], "r²SCAN+rVV10": [-1.49, 0.37, 9.9, 10.5, 10.9], "optB88-vdW": [-1.3, 0.44, 9.2, 9.9, 10.4], "RPBE": [-1.37, 0.39, 9.6, 10.3, 10.8], "bonds_at_the_saddle": "C–C 1.66 Å", "log10_prefactor": 13.7}, {"step": "CH* + O* → HCO*", "times": "14/3", "rev-vdW-DF2": [0.29, 1.7, -4.9, -1.7, 0.5], "r²SCAN+rVV10": [0.35, 1.84, -6.3, -2.9, -0.5], "optB88-vdW": [0.21, 1.69, -4.7, -1.6, 0.6], "RPBE": [0.12, 1.67, -4.5, -1.4, 0.8], "bonds_at_the_saddle": "C–O 1.88 Å", "log10_prefactor": 13.2}, {"step": "HCO* → CO* + H*", "times": "14/3", "rev-vdW-DF2": [-1.07, 0.51, 8.8, 9.6, 10.2], "r²SCAN+rVV10": [-1.16, 0.61, 7.7, 8.8, 9.5], "optB88-vdW": [-1.07, 0.5, 8.9, 9.7, 10.3], "RPBE": [-1.24, 0.36, 10.4, 10.9, 11.3], "bonds_at_the_saddle": "C–H 1.18 Å", "log10_prefactor": 14.1}, {"step": "C* + O* → CO*", "times": "2/3", "rev-vdW-DF2": [-1.25, 1.87, -6.5, -3.0, -0.6], "r²SCAN+rVV10": [-1.18, 2.06, -8.5, -4.7, -2.0], "optB88-vdW": [-1.36, 1.87, -6.5, -3.0, -0.6], "RPBE": [-1.66, 1.83, -6.0, -2.6, -0.3], "bonds_at_the_saddle": "C–O 1.82 Å", "log10_prefactor": 13.4}, {"step": "CO* + O* → CO2*", "times": "12", "rev-vdW-DF2": [0.8, 1.28, -0.9, 1.5, 3.2], "r²SCAN+rVV10": [0.99, 1.42, -2.3, 0.4, 2.2], "optB88-vdW": [0.75, 1.3, -1.0, 1.4, 3.0], "RPBE": [0.36, 1.35, -1.5, 1.0, 2.7], "bonds_at_the_saddle": "O–C 1.76 Å", "log10_prefactor": 12.8}, {"step": "CO2* → CO2(g)", "times": "12", "rev-vdW-DF2": [0.17, 0.17, 12.3, 12.5, 12.6], "r²SCAN+rVV10": [0.26, 0.26, 11.4, 11.7, 11.9], "optB88-vdW": [0.22, 0.22, 11.8, 12.0, 12.2], "RPBE": [-0.1, 0.0, 13.0, 13.1, 13.1], "log10_prefactor": 14.0}, {"step": "H* + O* → OH*", "times": "20/3", "values": "as above"}, {"step": "2 OH* → H2O* + O*", "times": "10/3", "values": "as above"}, {"step": "H2O* → H2O(g)", "times": "10/3", "values": "as above"}]}]}, "competing_reactions": {"fastest_steps_of_each_reactant_and_ligand": {"Ir(MeCp)(chd)*": [{"step": "Ir(MeCp)(chd)* → Ir(chd)* + (MeCp)*", "values": "as above"}, {"step": "Ir(MeCp)(chd)* → Ir(cyclo[CH2CHCHCHCHCH])(MeCp)* + H*", "rev-vdW-DF2": [-2.83, 0.49, 8.9, 9.8, 10.4], "r²SCAN+rVV10": [-3.16, 0.63, 7.4, 8.5, 9.3], "optB88-vdW": [-2.6, 0.49, 9.0, 9.8, 10.4], "RPBE": [-1.2, 0.03, 13.0, 13.1, 13.1], "bonds_at_the_saddle": "C–H 1.60 Å", "log10_prefactor": 14.1}, {"step": "Ir(MeCp)(chd)* → Ir(cyclo[C(CH2)CHCHCHCH])(chd)* + H*", "rev-vdW-DF2": [-2.82, 0.6, 7.7, 8.8, 9.5], "r²SCAN+rVV10": [-3.1, 0.62, 7.5, 8.6, 9.3], "optB88-vdW": [-2.63, 0.71, 6.6, 7.8, 8.7], "RPBE": [-1.71, 0.58, 8.0, 9.0, 9.7], "bonds_at_the_saddle": "C–H 1.44 Å", "log10_prefactor": 14.1}, {"step": "Ir(MeCp)(chd)* → Ir(MeCp)(chd)(g)", "rev-vdW-DF2": [1.18, 1.18, 5.9, 8.1, 9.6], "r²SCAN+rVV10": [1.57, 1.57, 1.8, 4.6, 6.6], "optB88-vdW": [1.26, 1.26, 5.0, 7.3, 8.9], "RPBE": [-0.53, 0.0, 13.0, 13.1, 13.1], "log10_prefactor": 18.5}], "O2*": [{"step": "O2* → 2 O*", "values": "as above"}, {"step": "O2* → O2(g)", "rev-vdW-DF2": [1.59, 1.59, 0.3, 3.2, 5.1], "r²SCAN+rVV10": [1.55, 1.55, 0.8, 3.6, 5.5], "optB88-vdW": [1.61, 1.61, 0.2, 3.0, 5.0], "RPBE": [0.87, 0.87, 8.0, 9.5, 10.5], "log10_prefactor": 17.2}], "(MeCp)*": [{"step": "(MeCp)* → cyclo[C(CH2)CHCHCHCH]* + H*", "values": "as above"}, {"step": "(MeCp)* + O* → cyclo[C(CH2)CHCHCHCH]* + OH*", "rev-vdW-DF2": [-0.23, 1.1, 2.5, 4.3, 5.6], "r²SCAN+rVV10": [-0.33, 1.15, 2.0, 3.9, 5.2], "optB88-vdW": [-0.18, 1.11, 2.4, 4.3, 5.5], "RPBE": [-0.12, 1.13, 2.2, 4.0, 5.4], "bonds_at_the_saddle": "C–H 1.46 Å, H–O 1.13 Å", "log10_prefactor": 14.0}], "chd*": [{"step": "chd* → cyclo[CH2CHCHCHCHCH]* + H*", "rev-vdW-DF2": [-0.48, 0.44, 9.2, 9.8, 10.3], "r²SCAN+rVV10": [-0.6, 0.4, 9.6, 10.2, 10.6], "optB88-vdW": [-0.42, 0.53, 8.2, 9.0, 9.6], "RPBE": [-0.35, 0.56, 7.9, 8.8, 9.4], "bonds_at_the_saddle": "C–H 1.48 Å", "log10_prefactor": 13.7}, {"step": "chd* → chd(g)", "rev-vdW-DF2": [2.53, 2.53, -7.9, -3.2, 0.0], "r²SCAN+rVV10": [2.96, 2.96, -12.5, -7.0, -3.3], "optB88-vdW": [2.38, 2.38, -6.3, -1.9, 1.1], "RPBE": [0.81, 0.81, 10.5, 11.9, 12.9], "log10_prefactor": 19.0}]}, "the_precursor_alone": {"about": "One dose and purge of the precursor on the clean face at 400 °C, in rev-vdW-DF2's simulation.", "gases_given_off_less_taken_up_per_nm2": {"H2(g)": 6.2, "Ir(MeCp)(chd)(g)": -1.7, "C6H6(g)": 0.55}, "left_on_each_nm2": {"CCHCHCHC*": 2.6, "CCHCHC*": 0.82, "C*": 0.56}, "one_of_its_routes": "Ir(MeCp)(chd)(g) → Ir(s) + C6H6(g) + CCHCHCHC* + 3 H2(g) + C*", "steps": [{"step": "Ir(MeCp)(chd)(g) → Ir(MeCp)(chd)*", "values": "as above"}, {"step": "Ir(MeCp)(chd)* → Ir(chd)* + (MeCp)*", "values": "as above"}, {"step": "Ir(chd)* → Ir(cyclo[CH2CHCHCHCHCH])* + H*", "values": "as above"}, {"step": "Ir(cyclo[CH2CHCHCHCHCH])* → Ir* + cyclo[CH2CHCHCHCHCH]*", "values": "as above"}, {"step": "cyclo[CH2CHCHCHCHCH]* → C6H6* + H*", "values": "as above"}, {"step": "(MeCp)* → cyclo[C(CH2)CHCHCHCH]* + H*", "values": "as above"}, {"step": "cyclo[C(CH2)CHCHCHCH]* → cyclo[C(CH)CHCHCHCH]* + H*", "values": "as above"}, {"step": "C6H6* → C6H6(g)", "rev-vdW-DF2": [2.29, 2.29, -6.0, -1.8, 1.1], "r²SCAN+rVV10": [2.73, 2.73, -10.8, -5.8, -2.3], "optB88-vdW": [2.04, 2.04, -3.4, 0.3, 2.9], "RPBE": [0.5, 0.5, 13.0, 13.1, 13.1], "log10_prefactor": 18.3}, {"step": "cyclo[C(CH)CHCHCHCH]* → cyclo[C(C)CHCHCHCH]* + H*", "values": "as above"}, {"step": "cyclo[C(C)CHCHCHCH]* → cyclo[C(C)CCHCHCH]* + H*", "values": "as above"}, {"step": "cyclo[C(C)CCHCHCH]* → CCHCHCHCC*", "values": "as above"}, {"step": "CCHCHCHCC* → CCHCHCHC* + C*", "values": "as above"}, {"step": "2 H* → H2*", "times": "3", "rev-vdW-DF2": [0.96, 1.01, 4.0, 6.0, 7.3], "r²SCAN+rVV10": [1.18, 1.19, 2.2, 4.4, 6.0], "optB88-vdW": [0.88, 0.95, 4.7, 6.5, 7.8], "RPBE": [0.77, 0.93, 4.9, 6.7, 7.9], "bonds_at_the_saddle": "H–H 0.76 Å", "log10_prefactor": 14.9}, {"step": "H2* → H2(g)", "times": "3", "rev-vdW-DF2": [0.05, 0.05, 11.1, 11.0, 11.0], "r²SCAN+rVV10": [0.06, 0.06, 11.0, 10.9, 10.9], "optB88-vdW": [0.06, 0.06, 11.0, 10.9, 10.9], "RPBE": [-0.02, 0.0, 11.8, 11.6, 11.5], "log10_prefactor": 11.4}, {"step": "Ir* → Ir(s)", "values": "as above"}]}, "by_thermodynamics": {"about": "Each reactant's most favourable overall reaction by itself or with the film, whatever its rate, among the calculated solids and this network's gases, by rev-vdW-DF2's free energy at 300 °C.", "Ir(MeCp)(chd)": {"reaction": "Ir(MeCp)(chd)(g) → Ir(s) + 33/4 C(s) + 15/4 CH4(g)", "electronic energy, and free energy at 200, 300 and 400 °C with each gas at 1 bar, in eV": {"rev-vdW-DF2": [-5.45, -7.22, -7.55, -7.87], "r²SCAN+rVV10": [-5.63, -7.41, -7.73, -8.05], "optB88-vdW": [-5.64, -7.41, -7.74, -8.06], "RPBE": [-4.45, -6.23, -6.56, -6.87]}, "agreement": "The functionals agree on the sign at 300 °C, where they differ by up to 1.18 eV, or 16% of its mean size."}, "O2": {"reaction": "Ir(s) + O2(g) → IrO2(s)", "electronic energy, and free energy at 200, 300 and 400 °C with each gas at 1 bar, in eV": {"rev-vdW-DF2": [-2.81, -1.81, -1.61, -1.41], "r²SCAN+rVV10": [-2.98, -1.98, -1.78, -1.58], "optB88-vdW": [-3.06, -2.06, -1.87, -1.67], "RPBE": [-1.8, -0.8, -0.61, -0.41]}, "agreement": "The functionals agree on the sign at 300 °C, where they differ by up to 1.26 eV, or 86% of its mean size."}}, "decomposition_in_the_gas": {"method": "Single points in Gaussian bases in our DFT code, on PBE0-D3(BJ) structures, for the single steps that a search with the learned potential OrbMol-v2 found likeliest. Saddles have transition-state theory's rates, and bonds that break without one a ceiling, from rejoining at every collision. The rates are for 10 Pa of the vapour in 100 Pa of N2, and are forward ones alone, so less is lost where the products rejoin. Surfaces, chains and routes of several steps aren't counted, and can be far faster. Against 5 measured rates of silanes' and aluminium alkyls' eliminations at high pressure, the rates were off by a mean factor of 18.1 in ωB97M-V, 19.8 in PBE0-D3(BJ) and 86.0 in r²SCAN-D4. As free-energy barriers, in ωB97M-V, 8 differences between them of over 0.2 eV (0.68 on average) were 29% off, and 100% had the right sign. So ωB97M-V missed our pass mark (tenfold, with differences under 50% off and 85% right in sign). No transition metal's rate was checked, nor the slowing at low pressure. These rates aren't in the simulation.", "Ir(MeCp)(chd)": {"fastest_at_400_°C": "Ir(MeCp)(chd) → IrH(chd) + cyclo[C(CH2)CHCHCHCH]", "doubts": ["A cyclic diene can pass its hydrogens to the metal and on to another ligand, or lose them as H2, in several steps, which the total lacks."], "log10 of a ceiling on the calculated channels' forward rate per second at 200, 300 and 400 °C": {"ωB97M-V": [-22.2, -14.9, -9.7], "PBE0-D3(BJ)": [-22.1, -14.8, -9.7], "r²SCAN-D4": [-19.7, -12.8, -7.9], "ωB97M(2)": [-24.3, -16.7, -11.3], "CCSD(T)": [-21.0, -13.8, -8.8]}}, "O2": {"fastest_at_400_°C": "O2 → 2 O", "log10 of a ceiling on the calculated channels' forward rate per second at 200, 300 and 400 °C": {"ωB97M-V": [-48.3, -38.7, -32.0], "PBE0-D3(BJ)": [-49.1, -39.4, -32.5], "r²SCAN-D4": [-51.4, -41.2, -34.1], "ωB97M(2)": [-47.9, -38.4, -31.7], "CCSD(T)": [-45.8, -36.6, -30.2]}}}}, "simulated_growth": {"about": "Simulated every 25 °C. Growth is the metal's atoms a nm² in the last cycle, and counts from 0.15. It's unlimited, as in chemical vapour deposition, if it's over 30 or if a dose of the precursor by itself still deposits over a quarter as much after 200 to 1,900 s of it, on the shared steps, which lack any traps or routes that this cycle's add. That deposit may then still be changing, by tenfold or more. What one reactant deposits otherwise is named at about that share, and etching is a net loss of the metal. Such rates assume an endless supply of gas. Self-limited growth needn't be saturated, since the cycle may clear the residues that stop a reactant by itself. A window is where growth is self-limited, the metal's share of the deposit is within 9 at.% of the film's, the precursor doesn't go on depositing with its residues, and no foreign solid is named. One is named only if it's favoured at the end of every dose (in unlimited growth, of the precursor's), among the elements and the incomplete set of compounds, nearly all binary, that were calculated. The face also has to hold over one atom a nm² of each of its foreign elements, even if only in whole ligands, so a solid may be favoured within a window too. Of several, the one that gains most for each of its atoms is named, though another may be more stable. Wherever growth passed those tests as self-limited, up to five cycles were also run with the precursor's dose 100 times as long, and likewise with that of any co-reactant with Al or Zn. The precursor's part of a deposit is its metal, and that co-reactant's is all the rest. Unless that part was then under 4.5 atoms a nm², or under 7.5 times the usual growth, whole runs followed with the dose 10 and 100 times as long, and one that swings gives its mean. A rise from one length to the next is steep if each usual dose's length adds over 0.15 atoms a nm², and over a quarter of the usual growth. Growth doesn't count as self-limited where that part passes 45 atoms a nm² (80 for the precursor on a metal, with a co-reactant of Si or B, or with one of Al or Zn where the precursor alone deposits under 0.15) with or after a steep rise, even if it then levels off. Where the hundredfold dose gave under 45, but over 13.5 and over 22.5 times the usual growth, a dose 1,000 times as long was run too, which counts only if its own rise is steep. All those runs start from the clean face, which a longer dose can poison sooner, so a rise can be missed. The amounts are given up to 400 °C, and not for the further runs. All four functionals put every checked deposition from a halide, a carbonyl or RuO4 too far uphill, by about half of its enthalpy's mean size, so a lack of growth, or etching, may be false even where they agree.", "doubt": "The precursor's carbon has no sink in the model's main runs, so any that stays shuts the face, and limits the growth by assumption. A lack of deposition by the precursor alone, or a window's upper end, is therefore no sign that it's stable. In the other limit, if its carbon can also become graphite with no barrier, which may be too easy, the precursor alone first goes on depositing at 425 °C in rev-vdW-DF2. Only bare C atoms and chains become graphite, so any other fragments can jam the face, and delay that by over 100 K. IrO2 or IrO3 leaves as fast as its vapour pressure in the model allows at 325 to 650 °C in rev-vdW-DF2; 500 to 650 °C in r²SCAN+rVV10; 325 to 650 °C in optB88-vdW. That rate is an upper bound, and the pressure can be several powers of ten off, so any etching, onset or end of growth there is unsure. Up to 400 °C the film is etched as IrO3 in only some functionals (400 °C in rev-vdW-DF2; 50 to 400 °C in RPBE), so that may be their error. At 50 °C that gas's vapour pressure is about 1e-21 Pa in rev-vdW-DF2, 1e-30 Pa in r²SCAN+rVV10, 1e-22 Pa in optB88-vdW and 1e2 Pa in RPBE. Whether rev-vdW-DF2 has a window rests on which adsorbates are assumed to crowd each other.", "rev-vdW-DF2": {"outcomes": {"50 to 100 °C": "no growth of Ir, with solid C favoured", "125 °C": "no growth of Ir, with solid IrO2 favoured", "150 to 200 °C": "self-limited growth, with solid C favoured", "225 to 350 °C": "self-limited growth", "375 °C": "no growth of Ir", "400 to 650 °C": "etching"}, "°C": [100, 150, 200, 250, 300, 350, 400], "Ir in a cycle": [0, 0.84, 0.49, 1.3, 1.8, 1.3, -5.0], "Ir from the precursor alone, with no sink for its carbon": [0, 0, 0, 0, 0, 0, 0], "Ir from the precursor alone, if its residues can form solids, and its carbon graphite, with no barrier": [0, 0, 0, 0, 0, 0, 0], "still_changing_in_the_last_cycle": "175 to 225 °C", "earlier_cycles_that_did_grow_where_the_last_doesn't,_if_ten_or_more": {"125 °C": 23}, "C left in broken ligands by its first dose": [15, 14, 15, 15, 17, 18, 17], "at_125_°C_where_the_cycles_give_no_growth": {"left_on_each_nm2": {"O*": 11, "IrO(chd)*": 1.7, "CCHCHCHCHC*": 0.55}, "most_limiting_step": "CCHCHCHCHC* + O* → CCHCHCHCC* + OH*, in the dose and purge of O2. Its barrier on the bare face is 1.81 eV. Made ten times faster both ways, it raises the growth a few cycles later from 0.004 to 0.68, the most of 41 tried that pile up no residue. Over the last 20 of 200 more cycles the mean growth is 0.72 with that haste, and 0.0028 without."}}, "r²SCAN+rVV10": {"outcomes": {"50 to 75 °C": "no growth of Ir, with solid C favoured", "100 to 225 °C": "self-limited growth, with solid C favoured", "250 to 550 °C": "self-limited growth", "575 to 650 °C": "etching"}, "°C": [100, 150, 200, 250, 300, 350, 400], "Ir in a cycle": [0.29, 1.6, 0.48, 0.2, 1.5, 1.7, 1.7], "Ir from the precursor alone, with no sink for its carbon": [0, 0, 0, 0, 0, 0, 0], "Ir from the precursor alone, if its residues can form solids, and its carbon graphite, with no barrier": [0, 0, 0, 0, 0, 0, 0], "still_changing_in_the_last_cycle": "150 to 225 °C", "C left in broken ligands by its first dose": [15, 16, 16, 16, 18, 19, 19], "at_75_°C_where_the_cycles_give_no_growth": {"left_on_each_nm2": {"O*": 10, "CH*": 2.6, "CCHCH(O)CHC*": 0.79, "IrO(chd)*": 0.67}, "most_limiting_step": "Ir(chd)* → Ir(cyclo[CH2CHCHCHCHCH])* + H*, in the dose and purge of O2. Its barrier on the bare face is 0.59 eV. Made ten times faster both ways, it raises the growth a few cycles later from 0.0019 to 0.013, the most of 33 tried that pile up no residue. Over the last 20 of 200 more cycles the mean growth is 0.016 with that haste, and 0.004 without."}}, "optB88-vdW": {"outcomes": {"50 to 75 °C": "no growth of Ir, with solid C favoured", "100 to 200 °C": "self-limited growth, with solid C favoured", "225 to 400 °C": "self-limited growth", "425 to 650 °C": "etching"}, "°C": [100, 150, 200, 250, 300, 350, 400], "Ir in a cycle": [1.2, 2.2, 1.9, 2.6, 2.7, 2.4, 0.6], "Ir from the precursor alone, with no sink for its carbon": [0.018, 0, 0, 0, 0, 0, 0], "Ir from the precursor alone, if its residues can form solids, and its carbon graphite, with no barrier": [0.025, 0, 0, 0, 0, 0, 1.5], "still_changing_in_the_last_cycle": "200 to 225 °C", "C left in broken ligands by its first dose": [13, 16, 16, 17, 18, 19, 18], "at_75_°C_where_the_cycles_give_no_growth": {"left_on_each_nm2": {"O*": 10, "IrO(chd)*": 2.0, "IrO3*": 0.21, "CH2C(O)CHCCHC*": 0.17}, "most_limiting_step": "None was confirmed. Making IrO(MeCp)* → IrO* + (MeCp)* ten times faster both ways raises the growth a few cycles later from -0.00071 to 0.0029, the most of 40 tried that pile up no residue, but that gain fades. Over the last 20 of 200 more cycles the mean growth is -0.00039 with that haste, and -0.0004 without. No other step was followed so long."}}, "RPBE": {"outcomes": {"50 to 650 °C": "etching"}, "°C": [100, 150, 200, 250, 300, 350, 400], "Ir in a cycle": [-40, -280, -1300, -4600, -12000, -26000, -49000], "Ir from the precursor alone, with no sink for its carbon": [0, 0, 0, 0, 0, 0, 0], "Ir from the precursor alone, if its residues can form solids, and its carbon graphite, with no barrier": [0, 0, 0, 0, 0, 0, 0], "C left in broken ligands by its first dose": [0, 0, 0, 0, 0, 0, 0]}, "rev-vdW-DF2, if every adsorbate crowds every other": {"50 to 225 °C": "no growth of Ir, with solid IrO2 favoured", "250 to 300 °C": "no growth of Ir, with solid C favoured", "325 to 525 °C": "etching, with solid C favoured", "550 to 650 °C": "etching"}}, "one_simulated_cycle": {"about": "Cycle 8 of rev-vdW-DF2's simulation at 300 °C, on each nm². Only the largest amounts are given.", "doses": [{"dose": "Ir(MeCp)(chd)", "gases_given_off_less_taken_up": {"H2O(g)": 5.3, "H2(g)": 1.9, "Ir(MeCp)(chd)(g)": -1.8, "CO2(g)": 0.89, "C6H6(g)": 0.4}, "left_after_its_purge": {"CCHCHCHC*": 3.0, "O*": 2.4, "CCHC*": 0.51, "CHCCHC*": 0.35, "CCHCHC*": 0.15, "C*": 0.11}}, {"dose": "O2", "gases_given_off_less_taken_up": {"O2(g)": -24, "CO2(g)": 18, "H2O(g)": 5.1, "H2(g)": 0.084, "IrO3(g)": 0.022}, "left_after_its_purge": {"O*": 9.4}}]}, "simulated_window_up_to_400_°C": {"rev-vdW-DF2": "225 to 350 °C", "r²SCAN+rVV10": "250 to 400 °C", "optB88-vdW": "225 to 400 °C", "RPBE": "none", "agreement": "The functionals disagree on whether there is one.", "rev-vdW-DF2, if every adsorbate crowds every other": "none", "rev-vdW-DF2, if the steps whose tops weren't found have no barrier": "225 to 350 °C", "what the precursor's own deposition leaves of each window if its carbon can also become graphite with no barrier": {"rev-vdW-DF2": "225 to 350 °C", "r²SCAN+rVV10": "250 to 400 °C", "optB88-vdW": "225 to 375 °C"}, "caveat": "Within rev-vdW-DF2's window, a long dose of the precursor by itself favours solid C. It might go on decomposing on that solid, which the model can't show, so a real window may end far lower.", "solids_within_a_cycle": "At 300 °C rev-vdW-DF2 favours solid C after Ir(MeCp)(chd), by 0.67 eV an atom; and IrO2 after O2, by 0.42 eV an atom. The model keeps such atoms on top, for another dose to remove, so a real film may be less pure, or that solid.", "self-limited growth, without the window's other conditions": {"rev-vdW-DF2": "150 to 350 °C", "r²SCAN+rVV10": "100 to 400 °C", "optB88-vdW": "100 to 400 °C", "RPBE": "none"}}}